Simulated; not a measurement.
{"formula": "LiAu3", "space_group": "Pm-3m", "property": "relaxed structure and formation energy", "method": {"name": "r²SCAN", "program": "our DFT code", "known_error": "On alloys and other crystals with few anions or none in our tests, it missed measured formation enthalpies by 0.05 eV per atom and volumes by 1.5% on average. Its competing phases and elements may have used one too. Put on one zero, their energies agreed within 0.13 meV per atom in nine of ten, but about one magnetic run in fifty ended in another state."}, "notes": ["A learned potential took the relaxation's first steps, and DFT finished it. No distortion of lower symmetry was looked for, except any that an order of spins or orbitals brings, so the crystal may be unstable against one.", "The values with spin–orbit coupling rest on a further run, with no atom moved. All the others leave it out. In our tests on six compounds, our DFT code and VASP differed by 0.01 eV per atom on average in the coupling's effect on the formation energy.", "The hull is built from a list of measured and predicted phases of these elements, in the same method. Most of those were relaxed by a learned potential and then loosely by DFT, which in a few left the potential's cell as it was.", "In our tests the cohesive energies of 22 transition metals missed by 0.4 eV per atom on average, and a compound carries its elements' errors in proportion.", "The states at the Fermi level are averaged over about 0.1 eV.", "The formation energy is relative to bcc Li and fcc Au."], "structure": {"cell": {"a": 4.024}, "sites": [["Li", "1a", 0, 0, 0], ["Au", "3c", 0, 0.5, 0.5]], "relaxed_in": "r²SCAN", "before_relaxation": {"source": "a measured one from the Crystallography Open Database", "space_group": "Pm-3m", "cell": {"a": 3.973}, "sites": [["Li", "1a", 0, 0, 0], ["Au", "3c", 0, 0.5, 0.5]]}}, "values": {"formation_energy_eV_per_atom": -0.366, "energy_above_hull_meV_per_atom": 0, "cohesive_energy_eV_per_atom": 3.33, "band_gap_eV": 0.0, "states_at_fermi_level_per_eV_per_atom": 0.29, "unenhanced_sommerfeld_coefficient_mJ_per_K2_per_mol_of_atoms": 0.69, "density_g_per_cm3": 15.23, "volume_Å3_per_atom": 16.29, "magnetic_order": "none", "formation_energy_with_spin_orbit_eV_per_atom": -0.376, "band_gap_with_spin_orbit_eV": 0.0, "states_at_fermi_level_with_spin_orbit_per_eV_per_atom": 0.29, "dimensions_of_bonding": 3, "is_polar": false, "nearest_neighbours_Å": {"Li–Au": 2.85}, "neighbours": {"Li": "12 Au at 2.85 Å [cuboctahedron]", "Au": "4 Li at 2.85 Å and 8 Au at 2.85 Å [cuboctahedron]"}, "lowest_mixture_of_other_formulas": [{"formula": "Li3Au8", "space_group": "C2/m", "share_of_atoms": 0.786, "formation_energy_eV_per_atom": -0.366, "structure_is_from": "Alexandria"}, {"formula": "LiAu5", "space_group": "Cmmm", "share_of_atoms": 0.214, "formation_energy_eV_per_atom": -0.246, "structure_is_from": "Alexandria"}], "energy_above_that_mixture_meV_per_atom": -25}, "measured": ["Measured at an unlisted temperature: a = 3.973 Å (Kienast et al., Zeitschrift für anorganische und allgemeine Chemie, 1961; COD 1510505). The relaxed volume is 3.9% larger.", "Measured: volume 15.68 Å³/atom (diffraction)."], "notes_on_the_results": {"notes": ["Another structure of this formula, one from the Materials Project in space group I4/mmm, lies 7 meV per atom above the crystal.", "The relaxed crystal is itself among the listed phases, one from the Materials Project, and the Materials Project or the COD lists a sample in its space group.", "No lower state came from starting with parallel spins.", "Its electrons could fill whole bands, but these overlap the next by at least 1.96 eV."]}, "run_times": {"relaxation_and_ground_state": ["Our DFT code, r²SCAN single point, 4 runs (4 atoms): from 4 s to 6 s (both of those: 500 k-points, spin-polarised, light settings) on 4 vCPUs (AMD EPYC), summing to 21 s.", "Our DFT code, r²SCAN relaxation, 2 runs (4 atoms, 5 steps): 7 s (9×9×9 k-mesh) and 12 s (3,456 k-points) on 4 vCPUs (AMD EPYC).", "Our DFT code, r²SCAN single point with band energies (4 atoms, 686 k-points, bands at 140 k-points): 5 s on 4 vCPUs (AMD EPYC).", "Our DFT code, r²SCAN single point with density of states (4 atoms, 2,000 k-points): 5 s on 4 vCPUs (AMD EPYC).", "Our DFT code, r²SCAN+SOC single point with density of states (4 atoms, 2,000 k-points): 8 s on 16 vCPUs (AMD EPYC).", "Together these used 5.5 vCPU-minutes."]}}